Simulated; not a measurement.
{"formula": "CaAg2RhF8", "space_group": "P2/m", "property": "magnetic ground state among collinear orders", "method": {"name": "r²SCAN", "program": "dft", "known_error": "On oxides and halides that come out as metals without a U in our tests, it told rightly whether a magnet has a net moment or is an antiferromagnet in 25 of 44, and gave moments to 32 of 38 that have no magnetic order. Its competing phases and elements may have used one too. Put on one zero, their energies agreed within 0.13 meV per atom in nine of ten, but about one magnetic run in fifty ended in another state."}, "notes": ["The moments are spins alone, and a site's is that within a sphere whose radius is about 0.4 of its atom's shortest bond.", "A label such as F1 counts that element's sites, in the structure's order.", "Without a U, r²SCAN can turn an insulating oxide or halide with moments into a metal.", "r²SCAN can give a metal moments that are too large, or that the real one lacks, and can choose the wrong order."], "caution": "Some of these results are doubtful; see the notes after them.", "values": {"magnetic_order": "ferromagnetic", "kind_of_order_is_decided_in_this_method": false, "net_moment_μB_per_formula_unit": 1.0, "magnetisation_T": 0.07, "site_moments_μB": {"Ag": 0.24, "Rh": 0.17, "F1": 0.07, "F2": 0.07}, "spin_polarisation_at_fermi_level_percent": -99, "whole_band_gap_of_the_insulating_spin_eV": 2.45, "list_of_orders": [{"order": "parallel spins", "energy_meV_per_magnetic_atom": 0}, {"order": "spins opposed in none of the Ag–Ag pairs at 3.38 Å, none at 3.57 Å, all of the Ag–Rh pairs at 4.08 Å, all of the Ag–Ag pairs at 4.45 Å and all at 5.45 Å", "energy_meV_per_magnetic_atom": 1.2}, {"order": "spins opposed in all of the Ag–Ag pairs at 3.38 Å, none at 3.57 Å, none at 4.45 Å and all at 5.45 Å (no moment on Rh)", "energy_meV_per_magnetic_atom": 1.2}]}, "structure": {"cell": {"a": 4.453, "b": 6.952, "c": 5.452, "beta": 96.82}, "sites": [["Ag", "2i", 0, 0.2568, 0], ["Ca", "1g", 0.5, 0, 0.5], ["Rh", "1h", 0.5, 0.5, 0.5], ["F", "2m", 0.063, 0, 0.2524], ["F", "2n", 0.1187, 0.5, 0.2815], ["F", "4o", 0.4026, 0.2826, 0.7121]], "relaxed_in": "r²SCAN", "starting_structure": "a calculated one from the Alexandria database"}, "ground_state": {"method": "r²SCAN", "program": "dft", "energy_above_hull_meV_per_atom": 42}, "notes_on_the_results": {"notes": ["By their coarse meshes of k-points, the list's energies can be several meV off.", "The polarisation is averaged over about 0.1 eV, and is negative since it favours the minority spin.", "The magnetic order is undecided, since the lowest states are too close to rank with confidence. One of them has opposed spins and no net moment, and the values are for another.", "This is the lowest state found from 24 collinear starts. The list's distances and energies, per Ag or Rh atom, are from rougher runs with fewer k-points, on the structure relaxed from parallel spins. With the two compared states relaxed and with the full k-points, the best other state of short period lies 0.7 meV per Ag or Rh atom higher. An order that turns over less often, as with two layers up and two down, lies closer to parallel spins, at +0.5 meV per Ag or Rh atom with the full k-points, but isn't counted as the best other state. The list leaves out further states, from +1.6 up.", "The ground state's Fermi level lies about 0.4 eV below a gap of about 1.9 eV, with 1 hole between them for every 12 atoms. It is a half-metal, with its gap in the majority spin."]}}